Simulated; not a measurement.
{"material": "amorphous SiO₂/largely crystalline HfO₂ with an oxide layer of 50% Lu and 50% Pa", "family": "dipole layers between amorphous silica and largely crystalline hafnia", "design": {"dopant": "Lu", "codopant": "Pa", "share": 50}, "added_cations_1e14_per_cm2": {"Lu": 3.63, "Pa": 3.63}, "method": "Learned potentials made this structure. NEP89 quenched the two films, and PET-MAD relaxed them, and then, with every mass set to 25 u, melted the middle of the stack at 5000 K, held it at 3200 K for 4.5 ps, cooled it to 1400 K in 9 ps and then to 100 K, and relaxed it. r²SCAN at 500 eV (PAW, Γ point, dipole correction) then relaxed it for up to 12 steps, towards 0.12 eV/Å. Atoms tagged 0 stayed where the potentials put them, and those tagged 2 moved as one body. The undoped stacks' and crystalline oxides' values were calculated beforehand in the DFT code, with the same PAW files. A threshold shift is the vacuum step of a blank, which is the same stack with a layer of HfO₂, less this stack's.", "check_against_measurements": "This method missed its check: for six elements, differences between mean shifts were 0.32 V off, where 0.25 was allowed and predicting no change gives 0.44. That supports a large change's direction, and not its size. The other quantities are unchecked. No measured shift was compared for Lu. No measured shift was compared for Pa.", "limits": "There is no silicon channel, gate metal or fixed charge, and the layer was put at the interface by hand. The potentials have no explicit long-range electrostatics. PET-MAD's energies favour large dipoles more than r²SCAN's do, so it probably exaggerates differences between layers. The slab's free faces can set its gap. The melt's height is fixed by an assumed volume for each oxide, which the added thickness mostly repeats.", "note": "This is one small glass. Its step scatters from glass to glass by 0.6 to 1.2 V, depending on the layer, so only the mean of many is a prediction. A state's shares are as the DFT code divides it among the atoms, and another division would give other shares.", "zero_of_the_shifts": "The blank only adds HfO₂ to HfO₂, which should shift nothing, yet its vacuum step lies 0.26 ± 0.05 V from that of the stack with no layer, for an unknown cause. So the zero of these shifts is unsure by about that much, and those from the blank were mostly more negative than the measured ones.", "threshold_shift_of_all_cells_V": {"mean": 0.011, "standard_error": 0.061, "cells": 128, "mean_from_the_stack_with_no_layer": 0.276}, "r2SCAN": {"vacuum_step_hafnia_less_silica_eV": -2.331, "slab_gap_eV": 2.5, "highest_filled_state_shares": {"O": 0.95, "Si": 0.04, "Hf": 0.01, "Pa": 0.0, "Lu": 0.01}, "lowest_empty_state_shares": {"O": 0.09, "Si": 0.0, "Hf": 0.01, "Pa": 0.91, "Lu": 0.0}, "threshold_shift_V": 1.042, "largest_force_left_eV_per_angstrom": 0.1, "dopants": {"Lu": {"effective_coordination_number": 4.76, "oxygen_bond_angstrom": 2.177, "share_of_its_oxygens_on_Si": 0.33, "share_of_its_oxygens_on_Hf": 0.53}, "Pa": {"effective_coordination_number": 4.48, "oxygen_bond_angstrom": 2.138, "share_of_its_oxygens_on_Si": 0.24, "share_of_its_oxygens_on_Hf": 0.67}}, "Si_O_Si_bridges": 42, "oxygens_on_one_Si": 12, "O_O_bonds": 0}, "structure_from_the_learned_potentials": {"cell_angstrom": [10.5, 10.5, 29.0], "elements": "O O O Si O Si Si Si Si O O O Si O O Si O O Si O Si O O Si O Si O Si O Si O O O O O Si O O Si O Si O O O O O O Si O O O O O O O Si O Si Si Si Si O Si O O O O O Si O O O O Hf O Hf Hf O O O O O O O O O Hf Hf O O O Hf O Hf O O O O Hf O Hf O O O Hf O Hf Hf O O O O Hf Hf Hf O Hf Hf O Hf O O O Hf Hf Hf O O O Hf O Hf O O O O O O O O Hf O O O O Pa O O O Lu O Lu Pa O O Lu Pa O O O O O Pa O O O O Lu", "tags": "101001111001011111000011000010001111110101010010000100011110101101010100221221221222211121211122222122112111212212211112111122121221112121111222111111111111111111111111", "positions_angstrom": [[2.477, 4.772, 10.368], [8.64, 5.703, 7.388], [2.093, 9.727, 8.834], [5.654, 4.928, 6.578], [6.681, 10.021, 8.687], [5.97, 0.939, 8.974], [2.302, 4.794, 12.023], [0.878, 7.142, 11.635], [1.436, 4.667, 9.104], [6.353, 4.644, 8.024], [8.553, 8.902, 7.269], [0.938, 4.113, 12.47], [1.719, 0.686, 8.369], [8.388, 9.474, 11.854], [8.974, 4.067, 12.116], [5.998, 4.741, 16.061], [4.556, 0.512, 9.634], [0.529, 10.129, 11.234], [2.967, 1.622, 5.799], [2.766, 3.223, 5.488], [8.082, 9.222, 8.767], [2.188, 3.916, 7.857], [5.845, 9.495, 11.425], [1.769, 0.68, 11.295], [8.873, 7.211, 5.24], [7.969, 4.474, 8.234], [9.904, 9.843, 5.228], [2.728, 4.519, 6.442], [3.536, 4.222, 12.908], [0.227, 0.651, 5.769], [0.451, 7.987, 6.61], [4.494, 1.259, 5.306], [9.186, 1.394, 11.695], [7.667, 8.048, 9.828], [8.244, 4.676, 9.792], [2.602, 8.287, 9.236], [1.683, 1.458, 9.811], [0.248, 8.116, 12.705], [8.563, 2.838, 5.846], [1.481, 1.652, 12.516], [8.208, 5.837, 5.817], [9.167, 10.2, 9.479], [2.876, 1.287, 7.394], [6.71, 1.77, 10.167], [8.455, 3.114, 7.46], [5.592, 3.574, 5.712], [2.125, 6.368, 12.369], [9.53, 8.482, 6.056], [0.432, 0.506, 7.385], [6.58, 5.996, 5.77], [1.726, 0.815, 5.107], [1.526, 7.728, 10.276], [4.114, 5.325, 6.703], [0.811, 6.047, 8.396], [7.326, 1.817, 5.431], [7.182, 8.448, 11.366], [3.14, 10.305, 11.563], [4.793, 3.478, 13.58], [4.406, 9.784, 10.685], [1.43, 6.865, 7.144], [9.473, 10.414, 11.062], [1.761, 5.754, 5.993], [9.586, 4.693, 10.73], [0.137, 3.922, 9.74], [8.563, 4.352, 5.161], [6.982, 0.238, 13.804], [5.712, 1.647, 7.545], [4.048, 8.382, 9.949], [5.797, 2.002, 5.974], [7.001, 7.169, 12.275], [2.737, 7.598, 7.774], [9.898, 2.016, 5.465], [8.168, 3.07, 22.079], [9.642, 10.069, 23.464], [7.046, 8.248, 20.366], [9.644, 3.069, 23.464], [1.805, 8.319, 22.361], [4.264, 8.416, 20.135], [0.438, 4.817, 23.832], [2.918, 6.569, 22.076], [9.472, 5.237, 19.791], [5.639, 6.571, 21.882], [8.497, 1.32, 23.892], [3.246, 4.819, 23.89], [8.166, 6.572, 22.08], [4.384, 2.268, 18.414], [2.636, 3.14, 19.162], [2.88, 8.824, 18.552], [0.437, 8.32, 23.834], [4.4, 10.138, 18.255], [5.638, 10.07, 21.883], [5.78, 9.744, 19.733], [8.813, 6.682, 14.612], [5.928, 3.348, 19.368], [0.391, 3.068, 21.876], [5.686, 1.319, 23.839], [2.92, 3.07, 22.076], [8.497, 8.322, 23.893], [4.392, 3.068, 23.466], [5.957, 7.08, 18.455], [7.055, 1.321, 22.368], [3.244, 1.32, 23.889], [1.222, 9.941, 18.258], [5.378, 6.265, 15.896], [7.057, 4.82, 22.366], [2.679, 4.173, 17.244], [4.772, 6.426, 19.906], [0.062, 9.76, 19.802], [0.389, 10.068, 21.877], [4.201, 4.435, 19.846], [0.389, 6.57, 21.877], [8.498, 4.822, 23.892], [7.966, 6.673, 19.371], [7.053, 8.321, 22.369], [1.807, 4.818, 22.361], [1.504, 4.616, 20.233], [0.729, 6.432, 19.62], [8.399, 0.766, 15.188], [6.772, 1.448, 16.656], [4.389, 10.069, 23.467], [1.576, 8.336, 20.244], [8.085, 3.055, 19.035], [8.47, 9.231, 15.609], [10.336, 2.618, 13.217], [1.806, 1.32, 22.36], [9.642, 6.57, 23.464], [9.637, 7.961, 19.562], [5.686, 4.819, 23.836], [0.635, 2.96, 18.306], [4.39, 6.568, 23.466], [5.641, 3.069, 21.882], [8.017, 1.104, 18.41], [10.302, 0.844, 14.574], [9.368, 1.153, 16.994], [3.244, 8.319, 23.888], [2.918, 6.648, 18.829], [0.437, 1.32, 23.832], [6.489, 1.231, 20.0], [6.72, 5.151, 20.196], [1.876, 1.604, 20.243], [10.001, 3.211, 19.87], [2.917, 10.07, 22.077], [8.166, 10.07, 22.08], [5.685, 8.319, 23.841], [10.15, 6.168, 11.096], [6.931, 1.665, 12.363], [4.891, 1.866, 13.492], [8.284, 6.726, 17.387], [2.802, 1.148, 16.155], [7.668, 5.437, 13.232], [2.863, 8.102, 16.68], [0.746, 1.903, 16.334], [6.816, 8.027, 16.42], [7.456, 4.689, 15.377], [0.916, 6.552, 15.3], [10.207, 8.202, 14.611], [4.715, 1.065, 16.44], [8.27, 2.402, 13.948], [7.222, 9.72, 18.258], [6.142, 3.951, 12.804], [5.509, 9.449, 15.902], [0.576, 6.011, 17.712], [2.558, 6.062, 16.548], [6.021, 4.244, 17.593], [9.511, 1.008, 19.81], [0.08, 3.529, 15.148], [4.9, 3.775, 15.218], [9.63, 5.326, 16.041]]}, "structure_after_r2SCAN": {"cell_angstrom": [10.5, 10.5, 29.0], "elements": "O O O Si O Si Si Si Si O O O Si O O Si O O Si O Si O O Si O Si O Si O Si O O O O O Si O O Si O Si O O O O O O Si O O O O O O O Si O Si Si Si Si O Si O O O O O Si O O O O Hf O Hf Hf O O O O O O O O O Hf Hf O O O Hf O Hf O O O O Hf O Hf O O O Hf O Hf Hf O O O O Hf Hf Hf O Hf Hf O Hf O O O Hf Hf Hf O O O Hf O Hf O O O O O O O O Hf O O O O Pa O O O Lu O Lu Pa O O Lu Pa O O O O O Pa O O O O Lu", "tags": "101001111001011111000011000010001111110101010010000100011110101101010100221221221222211121211122222122112111212212211112111122121221112121111222111111111111111111111111", "positions_angstrom": [[2.488, 4.759, 10.311], [8.64, 5.703, 7.388], [2.108, 9.735, 8.85], [5.654, 4.928, 6.578], [6.681, 10.021, 8.687], [5.975, 0.939, 8.953], [2.291, 4.761, 11.94], [0.907, 7.119, 11.597], [1.429, 4.664, 9.07], [6.353, 4.644, 8.024], [8.553, 8.902, 7.269], [0.92, 4.093, 12.379], [1.719, 0.686, 8.369], [8.445, 9.408, 11.837], [8.96, 4.003, 12.054], [5.876, 4.892, 15.903], [4.572, 0.539, 9.647], [0.562, 10.128, 11.198], [2.967, 1.622, 5.799], [2.766, 3.223, 5.488], [8.082, 9.222, 8.767], [2.188, 3.916, 7.857], [5.879, 9.531, 11.391], [1.796, 0.68, 11.278], [8.873, 7.211, 5.24], [7.969, 4.474, 8.234], [9.904, 9.843, 5.228], [2.728, 4.519, 6.442], [3.522, 4.135, 12.784], [0.227, 0.651, 5.769], [0.451, 7.987, 6.61], [4.494, 1.259, 5.306], [9.185, 1.356, 11.664], [7.657, 8.038, 9.815], [8.254, 4.704, 9.788], [2.62, 8.29, 9.224], [1.702, 1.47, 9.808], [0.341, 8.146, 12.65], [8.563, 2.838, 5.846], [1.502, 1.635, 12.512], [8.208, 5.837, 5.817], [9.17, 10.194, 9.47], [2.876, 1.287, 7.394], [6.747, 1.78, 10.132], [8.455, 3.114, 7.46], [5.592, 3.574, 5.712], [2.146, 6.325, 12.321], [9.53, 8.482, 6.056], [0.432, 0.506, 7.385], [6.58, 5.996, 5.77], [1.726, 0.815, 5.107], [1.544, 7.707, 10.247], [4.114, 5.325, 6.703], [0.811, 6.047, 8.396], [7.326, 1.817, 5.431], [7.181, 8.46, 11.342], [3.17, 10.314, 11.57], [4.757, 3.45, 13.521], [4.424, 9.795, 10.672], [1.43, 6.865, 7.144], [9.504, 10.373, 11.042], [1.761, 5.754, 5.993], [9.608, 4.676, 10.701], [0.137, 3.906, 9.705], [8.563, 4.352, 5.161], [6.994, 0.254, 13.624], [5.712, 1.647, 7.545], [4.069, 8.398, 9.937], [5.797, 2.002, 5.974], [6.927, 7.198, 12.264], [2.737, 7.598, 7.774], [9.898, 2.016, 5.465], [8.057, 3.28, 21.792], [9.53, 10.279, 23.176], [6.906, 8.423, 20.085], [9.532, 3.279, 23.176], [1.693, 8.529, 22.073], [4.16, 8.607, 19.84], [0.326, 5.027, 23.544], [2.806, 6.779, 21.789], [9.394, 5.448, 19.528], [5.527, 6.781, 21.595], [8.385, 1.53, 23.605], [3.134, 5.029, 23.603], [8.055, 6.782, 21.793], [4.318, 2.452, 18.237], [2.58, 3.345, 18.911], [2.78, 9.057, 18.238], [0.326, 8.53, 23.547], [4.298, 10.333, 17.954], [5.526, 10.279, 21.595], [5.656, 9.945, 19.44], [8.95, 6.594, 14.385], [5.806, 3.522, 19.172], [0.28, 3.278, 21.588], [5.574, 1.529, 23.552], [2.808, 3.279, 21.788], [8.386, 8.531, 23.605], [4.28, 3.278, 23.179], [5.879, 7.298, 18.147], [6.944, 1.53, 22.08], [3.133, 1.53, 23.602], [1.152, 10.254, 17.956], [5.199, 6.379, 15.681], [6.945, 5.03, 22.079], [2.616, 4.336, 17.069], [4.704, 6.636, 19.63], [-0.023, 10.008, 19.5], [0.277, 10.278, 21.59], [4.106, 4.656, 19.632], [0.278, 6.78, 21.59], [8.387, 5.032, 23.604], [7.915, 6.863, 19.131], [6.942, 8.531, 22.082], [1.695, 5.028, 22.073], [1.42, 4.835, 19.957], [0.646, 6.644, 19.347], [8.375, 0.702, 15.053], [6.74, 1.601, 16.385], [4.277, 10.279, 23.18], [1.486, 8.578, 19.927], [7.996, 3.258, 18.735], [8.446, 9.164, 15.39], [10.34, 2.599, 13.151], [1.694, 1.53, 22.072], [9.531, 6.78, 23.176], [9.555, 8.191, 19.282], [5.575, 5.029, 23.549], [0.52, 3.119, 18.043], [4.278, 6.778, 23.179], [5.53, 3.278, 21.594], [7.895, 1.296, 18.194], [10.283, 0.77, 14.478], [9.312, 1.025, 16.881], [3.133, 8.529, 23.601], [2.861, 6.862, 18.532], [0.326, 1.53, 23.544], [6.414, 1.419, 19.78], [6.63, 5.37, 19.937], [1.75, 1.786, 19.975], [9.904, 3.389, 19.601], [2.805, 10.28, 21.789], [8.054, 10.28, 21.792], [5.574, 8.529, 23.554], [10.147, 6.156, 11.106], [6.997, 1.733, 12.276], [4.859, 1.842, 13.667], [8.209, 6.836, 17.148], [2.802, 1.276, 15.886], [7.675, 5.449, 13.108], [2.596, 8.305, 16.396], [0.71, 1.779, 16.251], [6.734, 8.109, 16.196], [7.333, 4.832, 15.229], [0.972, 6.387, 15.043], [10.293, 8.163, 14.54], [4.715, 1.223, 16.054], [8.256, 2.387, 13.878], [7.109, 9.909, 18.0], [6.118, 3.857, 12.724], [5.484, 9.566, 15.682], [0.509, 6.225, 17.457], [2.564, 6.221, 16.339], [5.903, 4.47, 17.438], [9.396, 1.233, 19.612], [0.008, 3.436, 15.068], [4.811, 3.87, 15.126], [9.641, 5.291, 15.895]]}, "run_times": ["melt and quench of 2 cells with the learned potential PET-MAD, 64 runs (168 atoms): 2,762 to 5,632 s each on 4 vCPUs (AMD EPYC, Intel Xeon).", "r²SCAN relaxation, 128 runs (168 atoms): 359 to 2,607 s each on 16 vCPUs (AMD EPYC, Intel Xeon).", "HSE06 single point, 4 runs (168 atoms): 468 to 1,078 s each on 16 vCPUs (AMD EPYC, Intel Xeon)."]}